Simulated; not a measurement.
{"formula": "Ag2MgSbS4", "space_group": "I-4", "property": "relaxed structure and formation energy", "method": {"name": "r²SCAN+rVV10", "program": "dft"}, "notes": ["A learned potential took the relaxation's first steps, and DFT finished it. No distortion of lower symmetry was looked for, except any that an order of spins or orbitals brings, so the crystal may be unstable against one.", "The values with spin–orbit coupling rest on a further run, with no atom moved and the spins started along c. All the others leave it out.", "The hull is built from a list of measured and predicted phases of these elements, in the same method. Most of those were relaxed by a learned potential and then loosely by DFT, which in a few left the potential's cell as it was.", "In our tests the cohesive energies of 22 transition metals missed by 0.4 eV per atom on average, and a compound carries its elements' errors in proportion.", "The states at the Fermi level are averaged over about 0.1 eV.", "A label such as Ag1 counts that element's sites, in the structure's order.", "Our list of phases has no other structure of this formula, so none was compared."], "caution": "Some of these results are doubtful; see the notes after them.", "structure": {"cell": {"a": 5.848, "c": 11.333}, "sites": [["Ag", "2a", 0, 0, 0], ["Ag", "2c", 0, 0.5, 0.25], ["Mg", "2b", 0, 0, 0.5], ["Sb", "2d", 0, 0.5, 0.75], ["S", "8g", 0.2414, 0.245, 0.6222]], "relaxed_in": "r²SCAN+rVV10", "before_relaxation": {"source": "a calculated one from the Alexandria database", "space_group": "I-4", "cell": {"a": 5.918, "c": 11.477}, "sites": [["Ag", "2a", 0, 0, 0], ["Ag", "2c", 0, 0.5, 0.25], ["Mg", "2b", 0, 0, 0.5], ["Sb", "2d", 0, 0.5, 0.75], ["S", "8g", 0.2413, 0.2453, 0.6227]]}}, "values": {"formation_energy_eV_per_atom": -0.448, "energy_above_hull_meV_per_atom": 136, "cohesive_energy_eV_per_atom": 3.36, "band_gap_eV": 0.0, "states_at_fermi_level_per_eV_per_atom": 0.26, "unenhanced_sommerfeld_coefficient_mJ_per_K2_per_mol_of_atoms": 0.62, "density_g_per_cm3": 4.2, "volume_Å3_per_atom": 24.23, "magnetic_order": "ferromagnetic", "kind_of_order_is_decided_in_this_method": false, "net_moment_μB_per_formula_unit": 0.88, "formation_energy_with_spin_orbit_eV_per_atom": -0.444, "band_gap_with_spin_orbit_eV": 0.0, "states_at_fermi_level_with_spin_orbit_per_eV_per_atom": 0.26, "dimensions_of_bonding": 3, "is_polar": false, "nearest_neighbours_Å": {"Mg–S": 2.44, "Sb–S": 2.51, "Ag–S": 2.54}, "neighbours": {"Ag1": "4 S at 2.54 Å [AgS₄ tetrahedron, angles 107 to 114°]", "Ag2": "4 S at 2.54 Å [AgS₄ tetrahedron]", "Mg": "4 S at 2.44 Å [MgS₄ tetrahedron]", "Sb": "4 S at 2.51 Å [SbS₄ tetrahedron]", "S": "1 Mg at 2.44 Å, 1 Sb at 2.51 Å and 2 Ag at 2.54 Å"}, "lowest_mixture_of_other_formulas": [{"formula": "AgSbS2", "space_group": "C2/c", "share_of_atoms": 0.333, "formation_energy_eV_per_atom": -0.26, "structure_is_from": "the Materials Project"}, {"formula": "Ag3SbS3", "space_group": "P2_1/c", "share_of_atoms": 0.292, "formation_energy_eV_per_atom": -0.21, "structure_is_from": "the Materials Project"}, {"formula": "MgS", "space_group": "Fm-3m", "share_of_atoms": 0.25, "formation_energy_eV_per_atom": -1.699, "structure_is_from": "the Materials Project"}, {"formula": "AgS2", "space_group": "Pa-3", "share_of_atoms": 0.125, "formation_energy_eV_per_atom": -0.093, "structure_is_by_analogy": true}], "energy_above_that_mixture_meV_per_atom": 136}, "notes_on_the_results": {"notes": ["Through its 4 S, each Ag shares corners with 4 Ag (Ag–S–Ag 107°), 4 Mg and 4 Sb. Through its 4 S, Mg shares corners with 8 Ag and 4 Sb. Through its 4 S, Sb shares corners with 8 Ag and 4 Mg.", "The formation energy is relative to fcc Ag, hcp Mg, rhombohedral Sb and orthorhombic S₈.", "The magnetic order is undecided, since no order with opposed spins was tried. DFT often gives a metal weak moments that the real one lacks, so this one's may not be real.", "It has no gap, as the valence and conduction bands overlap, by at least 0.43 eV.", "With spin–orbit coupling it has no gap, as the valence and conduction bands, of both spins together, overlap by at least 0.46 eV. Without it there is none, as they overlap by at least 0.43 eV. The two overlaps come from different k-points, so a change in them needn't all be the coupling's."], "on_the_method": {"known_error": "On compounds with a large volume per atom in our tests, it missed measured formation enthalpies by 0.06 eV per atom and volumes by 1.7% on average. Its competing phases and elements may have used any of our builds. Put on one zero, their energies agreed within 0.13 meV per atom in nine of ten, but about one magnetic run in fifty ended in another state."}}, "run_times": {"relaxation_and_ground_state": ["The learned potential PET-MAD, first guess at the structure, which DFT may not use (8 atoms): 18 s on 4 vCPUs (AMD EPYC).", "r²SCAN+rVV10 single point, 5 runs (8 atoms): from 16 s (4×4×4 k-mesh, spin-polarised) to 36 s (432 k-points) on 4 vCPUs (Intel Xeon), summing to 2.1 min.", "r²SCAN+rVV10 single point (8 atoms, 432 k-points, spin-polarised): 10 s on 16 vCPUs (AMD EPYC).", "r²SCAN+rVV10 relaxation, 2 runs (8 atoms, 200 k-points, 5 steps): 10 s and 33 s (spin-polarised) on 16 vCPUs (Intel Xeon).", "r²SCAN+rVV10 single point with band energies, 5 runs (8 atoms, 432 k-points, spin-polarised): from 11 s (bands at 6 k-points) to 33 s (bands at 543 k-points) on 16 vCPUs, summing to 1.8 min.", "r²SCAN+rVV10 single point with density of states (8 atoms, 5×5×5 k-mesh, 10×10×10 k-mesh for the density of states, spin-polarised): 11 s on 16 vCPUs (AMD EPYC).", "r²SCAN+rVV10+SOC single point with density of states (8 atoms, 5×5×5 k-mesh, 10×10×10 k-mesh for the density of states): 20 s on 16 vCPUs (AMD EPYC).", "r²SCAN+rVV10+SOC single point with band energies (8 atoms, 5×5×5 k-mesh, bands at 15 k-points): 18 s on 16 vCPUs (Intel Xeon).", "Together these used 65 vCPU-minutes."]}}